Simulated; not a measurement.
{"formula": "ScTiB4", "space_group": "Immm", "property": "Bader charges", "method": {"name": "r²SCAN, with Bader's analysis of the density", "program": "our DFT code", "known_error": "In our tests on over 100 crystals, our DFT code's and VASP's mean charges of an element differed by 0.01 e in the median, and by about 0.3 e at most, in perchlorates, where our DFT code's match a calculation with all the electrons."}, "notes": ["A Bader charge is not an oxidation state: in a salt it's usually smaller, and in an alloy it also counts how the atoms share the space.", "Our own script averages the atoms' charges, and gives any maximum of the density on a bond between two like atoms of a non-metal or metalloid to those atoms.", "Electrons between the atoms, as in an electride, count as an atom's unless the density has a maximum there."], "structure": {"cell": {"a": 3.078, "b": 5.337, "c": 6.751}, "sites": [["Sc", "2a", 0, 0, 0], ["Ti", "2c", 0.5, 0.5, 0], ["B", "8l", 0, 0.3337, 0.2489]], "relaxed_in": "r²SCAN", "starting_structure": "a calculated one from the Alexandria database"}, "values": {"mean_charges_e": {"Sc": 1.57, "Ti": 1.54, "B": -0.78}, "mean_basin_volumes_Å3": {"Sc": 8.8, "Ti": 9.0, "B": 9.4}}, "ground_state": {"method": "r²SCAN", "program": "our DFT code", "energy_above_hull_meV_per_atom": 20, "magnetic_order": "none"}, "notes_on_the_results": {"notes": ["The remaining notes are on the crystal's structure and ground state.", "Another structure of this formula, one from OQMD in space group P6/mmm, lies 18 meV per atom below the crystal."]}, "run_times": {"this_property": ["Our DFT code, r²SCAN single point with Bader charges (6 atoms, 1,728 k-points): 15 s on 4 vCPUs (AMD EPYC)."]}}